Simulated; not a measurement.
{"property": "capture of carriers at a defect's level", "host": "monoclinic HfO₂", "formula": "HfO2", "space_group": "P2_1/c", "defect": "Si on a site of Hf next to Ta on a site of Hf", "symbol": "Si_Hf–Ta_Hf", "level": "(-2/-3)", "series": ["Capture at the levels of Si_Hf–Ta_Hf in monoclinic HfO₂", "Capture at the (-2/-3) level of Si_Hf in monoclinic HfO₂, alone and with a neighbouring defect", "Capture at the (-2/-3) level of Ta_Hf in monoclinic HfO₂, alone and with a neighbouring defect"], "method": "Every value is calculated by DFT, and not measured, in our plane-wave PAW DFT code. Each is under its method's name: the screened hybrid HSE06; DD-r²SCAN, which is r²SCAN with a share of 1/ε∞ = 0.22 of unscreened exact exchange; the middle-range hybrid HISS; or plain r²SCAN, whose gap is too narrow. The cell has 144 sites, on r²SCAN's lattice, with one mean-value k-point and smooth cutoffs centred on 510 eV (HSE06 and HISS) and 540 eV (DD-r²SCAN and r²SCAN). Each charge's start came from a search of many sites, shapes and spins in r²SCAN and HSE06, on an earlier build. HSE06 relaxed those starts. To find two states that a downhill path joins, one charge's structure is then given the other charge and relaxed. Each method relaxed both states at those spins, and followed each along the line through the minima, with closed shells kept unpolarised. Lower electronic states were searched for at both minima's structures, and not at the other points. The points take a looser SCF tolerance than the default, which moved a test's energy by under 0.2 meV. Where the carrier leaves its orbital on the defect, the difference of the two curves is extended as a straight line. Levels have Kumagai and Oba's correction (Phys. Rev. B 89, 195205), and count from that method's own band edges. The ions beyond the cell are added, as a second vibration that a point charge displaces, to the relaxation energies, Huang–Rhys factors, light, barriers and cross-sections. Cross-sections follow Alkauskas, Yan and Van de Walle (Phys. Rev. B 90, 075202), on each method's anharmonic curves. All take HSE06's electron–phonon coupling with the bands within 26 meV of the edge, uncorrected for the cell's charge, and a point charge's Sommerfeld factor at HSE06's harmonic mean mass. That analysis is by our own code. There is no spin–orbit coupling, dispersion term, vibrational entropy or narrowing of the gap by vibrations.", "lab_check": {"result": "This kind missed most of the marks that were set before it was compared with measurements. Only its levels passed. The figures are HSE06's, mostly for Si, Ge and GaN, and no gate oxide or silicon nitride was checked.", "levels": "Passed in HSE06 and DD-r²SCAN, and missed in the other two. 55 of 57 were found, and missed by 0.13 eV on average (10% of the gap), and by up to 0.67. DD-r²SCAN's missed by 0.13, HISS's by 0.18 and r²SCAN's by 0.28. Differences within a host missed by 0.14 eV, which is 90% of their mean size, though those over 0.2 eV had the right sign in 93% of pairs. The only three in oxides (Ga₂O₃ and ZnO) were all about 0.4 eV too shallow (34 to 71% of their depth). HSE06's gaps of GaN and AlN are 8% too narrow, and the other hybrids' 5 to 16% too wide. Oxides' gaps may be further off.", "relaxation_energies": "Missed. 20 were too large by 0.17 eV on average (53% of the measured mean), as an offset and not a factor, and the other hybrids' were larger still. In GaN about 0.07 eV of that comes from how the measured ones are defined. Changes within a host were good to 28%, and those over 0.1 eV had the right sign in 96% of pairs. Ten phonon energies were 37% too low, largely as they leave out the ions beyond the cell.", "light": "Missed. All 16 energies were too low, by 0.45 eV on average (17%; DD-r²SCAN's missed by 12% and HISS's by 11%) and by up to 1.3 in ZnO, though changes over 0.2 eV within a host all had the right sign. Ten widths in GaN were within 11% on average, but their order was unreliable.", "cross_sections": "Missed badly. 30 of 44 got a value. The 16 that release under three times their relaxation energy were off by a median factor of 10, and by up to 10⁵. The other 14 were off by a median factor of about 6,000, and by up to 10¹⁰ or more, nearly all too low, as were all 7 at attractive centres.", "barriers": "Missed. The cross-sections' own had a value for only 11, which missed by 0.02 eV on average, or as much as their size. Of the 16 classical barriers on the curves, 8 were under 0.1 eV, and the rest were 0.12 to 2.3 eV. So a high barrier or a small cross-section here doesn't show that the real capture is slow."}, "known_error": "A random sample, of 69 levels of 25 defects, was repeated in HSE06 in a cell about twice as large, at one k-point. In gaps over 2 eV the levels moved by 0.3% of the gap on average, the relaxation energies by 1.5% of their mean and the barriers by 5% of theirs. In narrower gaps those were 1.3%, 7% and 27%, the last mostly in a few cases. Cross-sections typically moved under twofold, but at worst by over 10⁵ (in Ge). By the later, fuller set of those repeats, about one in nine distances between the minima, and one in seven Huang–Rhys factors, moved by 10% or more. Searching 26 crossings in all coordinates changed their barriers by about 20% of their mean, and lowered 5 by over 0.1 eV. In a small cell, VASP's HSE06 repeated 172 sums of the two relaxation energies to 0.3% of their mean in the wider gaps, and to 0.5% in the narrower. In one more it ended in another electronic state, and was 55% higher. A barrier that rests on an extended curve is rough. Searching 61 defects again, with three times the random moves, found a lower state at 7 of their 183 stable charges (4%).", "definitions": "Q is the mass-weighted distance along the straight line from the higher charge's minimum (x = 0) to the lower's (x = 1). A charge's relaxation energy is its energy at the other's structure above its own minimum. Its phonon energy is from the cell's curvature along Q about that minimum, and its Huang–Rhys factor counts the phonons in its relaxation. A barrier on the curves is the least classical energy at which the two states meet, with the carrier at its band's edge. Tunnelling or a crossing off the line can make a real activation energy far lower, and a repulsive centre's field adds to it. Marcus's is (released − λ)²/4λ, for the mean relaxation energy λ, where the two are within twofold. A capture is inverted if it releases more than the final charge's relaxation energy. Light's energies are vertical ones, between the level and that band's edge. They're given where they lie in the gap and both charges keep the carrier on the defect, and don't show that it glows. A width is at half height, for a Gaussian. It takes one vibration along the line for all those in the cell, and so is narrower than they would give wherever soft and stiff ones both take part. A cross-section is for direct capture by many phonons alone, into one final structure, and is the coefficient over √(3kT/m), with the density-of-states mass. It leaves out capture through excited or hydrogen-like states, other vibrations, Auger capture and light, so a real one can be far larger. The carrier is taken to be in its band, though many oxides trap holes by themselves. A host's atom between the sites, with an empty site beside it, has sometimes just swung aside by about 1 Å, with its bonds whole. A small v is a vacancy.", "notes_with_values_in_HSE06_unless_they_name_another_method": ["In this host HSE06 traps a hole with no defect, about 0.11 eV from its band's edge. So a defect binds one only by as much as its level is deeper than that.", "Some of these results are doubtful; see the notes after them."], "band_gap_eV": {"HSE06": 5.72, "DD-r²SCAN": 6.58, "HISS": 6.58, "r²SCAN": 4.59}, "level_above_valence_band_eV": {"HSE06": 5.48, "DD-r²SCAN": 5.85, "HISS": 6.14, "r²SCAN": 4.63}, "distance_between_the_minima_u½Å": {"HSE06": 1.61, "DD-r²SCAN": 1.57, "HISS": 1.53, "r²SCAN": 1.53}, "longest_move_of_an_atom_Å": {"HSE06": 0.1, "DD-r²SCAN": 0.09, "HISS": 0.1, "r²SCAN": 0.08}, "part_of_each_relaxation_energy_from_ions_beyond_the_cell_eV": 0.28, "states": [{"charge": -2, "net_spin_μB": 1, "structure_in_HSE06": "One Si lies 0.51 Å from a 7-fold site of Hf, with 3 O at 1.75 to 1.82 Å. One Ta lies on a 7-fold site of Hf, with 7 O at 2.02 to 2.24 Å. Those two atoms are 2.95 Å apart.", "relaxation_energy_eV": {"HSE06": 0.84, "DD-r²SCAN": 0.9, "HISS": 0.94, "r²SCAN": 0.71}, "phonon_energy_meV": {"HSE06": 43, "DD-r²SCAN": 47, "HISS": 49, "r²SCAN": 40}, "Huang_Rhys_factor": {"HSE06": 16.0, "DD-r²SCAN": 17.0, "HISS": 17.0, "r²SCAN": 14.0}}, {"charge": -3, "net_spin_μB": 2, "structure_in_HSE06": "One Si lies 0.53 Å from a 7-fold site of Hf, with 3 O at 1.77 to 1.80 Å. One Ta lies on a 7-fold site of Hf, with 7 O at 2.09 to 2.23 Å. Those two atoms are 2.97 Å apart.", "relaxation_is_a_rough_one_from_an_extended_curve_in": "r²SCAN", "relaxation_energy_eV": {"HSE06": 0.77, "DD-r²SCAN": 0.85, "HISS": 0.9, "r²SCAN": 0.63}, "phonon_energy_meV": {"HSE06": 41, "DD-r²SCAN": 45, "HISS": 47, "r²SCAN": 37}, "Huang_Rhys_factor": {"HSE06": 15.0, "DD-r²SCAN": 16.0, "HISS": 16.0, "r²SCAN": 13.0}}], "electron_capture": {"reaction": "Si_Hf–Ta_Hf(-2) + e⁻ → Si_Hf–Ta_Hf(-3)", "centre": "repulsive", "energy_released_eV": {"HSE06": 0.24, "DD-r²SCAN": 0.73, "HISS": 0.44, "r²SCAN": -0.04}, "barrier_on_the_curves_eV": {"DD-r²SCAN": 0.0, "HISS": 0.06}, "Marcus's_barrier_eV": {"HSE06": 0.1, "DD-r²SCAN": 0.01, "HISS": 0.06, "r²SCAN": 0.19}, "absorbed_light_that_frees_the_carrier_eV": {"HSE06": 1.07, "DD-r²SCAN": 1.63, "HISS": 1.38, "r²SCAN": 0.67}, "doubts_on_the_cross_section": "With the coupling at Si_Hf–Ta_Hf(-2) instead, HSE06 gives 5.4e-20 cm².", "direct_multiphonon_cross_section_at_300_K_cm²": {"HSE06": 1.4e-22, "DD-r²SCAN": 4.5e-21, "HISS": 5.3e-22, "r²SCAN": 2.1e-24}, "its_range_among_the_hybrids_in_decades": 1.5, "in_HSE06": {"coupling_eV_per_u½Å": 0.0022, "coupling_taken_at": "Si_Hf–Ta_Hf(-3)", "Sommerfeld_factor_at_300_K": 0.00016, "coefficient_at_300_K_cm³_per_s": 1.3e-15, "cross_section_cm²": {"150 K": 4.1e-24, "450 K": 8.9e-22}, "its_activation_energy_near_300_K_eV": 0.13}}, "hole_capture": {"reaction": "Si_Hf–Ta_Hf(-3) + h⁺ → Si_Hf–Ta_Hf(-2)", "centre": "attractive", "energy_released_eV": {"HSE06": 5.48, "DD-r²SCAN": 5.85, "HISS": 6.14, "r²SCAN": 4.63}, "barrier_rests_on_an_extended_curve_in": "HSE06, DD-r²SCAN, HISS and r²SCAN", "barrier_on_the_curves_eV": {"HSE06": "over 2.5", "DD-r²SCAN": "over 2.5", "HISS": "over 2.5", "r²SCAN": "over 2.5"}, "Marcus's_barrier_eV": {"HSE06": "over 2.5", "DD-r²SCAN": "over 2.5", "HISS": "over 2.5", "r²SCAN": "over 2.5"}, "emitted_light_eV": {"HSE06": 4.65, "DD-r²SCAN": 4.95, "HISS": 5.2, "r²SCAN": 3.92}, "its_width_at_0_K_eV": {"HSE06": 0.51, "DD-r²SCAN": 0.53, "HISS": 0.55, "r²SCAN": 0.47}, "doubts_on_the_cross_section": "In HSE06 the capture releases over three times its relaxation energy, where one vibration gives far too little, and other routes usually take over. An attractive centre often captures much faster through its hydrogen-like states.", "direct_multiphonon_cross_section_at_300_K_cm²": {"HSE06": "under 1e-24", "DD-r²SCAN": "under 1e-24", "HISS": "under 1e-24", "r²SCAN": "under 1e-24"}, "in_HSE06": {"coupling_eV_per_u½Å": 0.017, "coupling_taken_at": "Si_Hf–Ta_Hf(-2)", "Sommerfeld_factor_at_300_K": 45.0}}, "agreement_between_methods": {"the_level_lies": {"in the gap's upper half": "HSE06, DD-r²SCAN and HISS", "outside the gap": "r²SCAN"}, "the_lower_barrier_on_the_curves_is": {"the electron's": "HSE06, DD-r²SCAN, HISS and r²SCAN"}, "the_electron's_capture_is": {"not inverted": "HSE06, DD-r²SCAN, HISS and r²SCAN"}, "the_hole's_capture_is": {"inverted": "HSE06, DD-r²SCAN, HISS and r²SCAN"}, "range_of_λ_among_the_hybrids_as_percent_of_its_mean": 13}, "atoms_in_HSE06": {"orbital_that_takes_the_carrier": "By Löwdin's projections at x = 0.5 and one k-point, which can make like atoms differ, it has 64% on Ta1 (mostly d), and 3% on the half of the atoms that is furthest from the defect.", "bonds_and_near_distances_that_change_most_Å_from_-2_to_-3": ["O4–Ta1 2.020 → 2.131", "Hf2–O4 2.102 → 2.027", "Hf1–O4 2.156 → 2.091", "O2–Ta1 2.024 → 2.088", "Hf3–O5 2.230 → 2.167", "O5–Ta1 2.111 → 2.173"], "columns": "atom | place at x = 0, in Å from the defect's middle | move to x = 1, in Å | moments at x = 0 and 1, in μB | Bader charges likewise", "nearest_atoms": ["Si1 | -1.02 0.29 -1.02 | 0.01 -0.01 0.02 | 0.01 0.01 | 1.84 1.84", "Ta1 | 1.02 -0.29 1.02 | 0.06 0.01 0.00 | 0.70 1.30 | 2.65 2.25", "O1 | -0.28 1.65 -1.85 | 0.01 -0.01 -0.01 | 0.00 0.00 | -1.52 -1.51", "O2 | 0.43 -0.75 -0.86 | -0.03 -0.04 -0.02 | 0.01 0.03 | -1.48 -1.50", "O3 | -0.66 0.89 0.66 | 0.00 0.01 -0.01 | 0.03 0.03 | -1.48 -1.50", "O4 | -0.21 -1.73 1.73 | -0.02 -0.07 0.01 | 0.03 0.06 | -1.35 -1.37", "O5 | 1.58 1.18 2.43 | 0.03 0.06 0.06 | 0.03 0.06 | -1.40 -1.42", "O6 | 2.59 -1.40 0.05 | 0.08 -0.01 -0.05 | 0.03 0.05 | -1.40 -1.41", "O7 | 2.08 -1.31 2.65 | 0.07 -0.03 0.02 | 0.02 0.05 | -1.40 -1.42", "O8 | 2.07 1.29 -0.16 | 0.01 0.03 -0.01 | 0.02 0.03 | -1.40 -1.41", "O9 | -3.27 1.43 0.02 | -0.02 0.00 0.01 | 0.00 0.00 | -1.38 -1.38", "Hf1 | 0.52 -2.43 3.63 | -0.01 0.03 -0.03 | 0.01 0.04 | 2.76 2.75", "Hf2 | -1.95 -2.87 1.45 | 0.02 0.00 0.01 | 0.01 0.02 | 2.75 2.73", "Hf3 | 0.52 2.73 3.62 | 0.01 -0.01 0.00 | 0.01 0.01 | 2.76 2.76"]}, "curves_in_HSE06": {"columns": "x | Q in u½Å | the cell's energy in eV above its own minimum, of Si_Hf–Ta_Hf(-2) | of Si_Hf–Ta_Hf(-3). Brackets mark a point that the curve leaves out, as one charge's electrons are changing their state there or before it, and a dash one that wasn't obtained.", "points": ["-2.18 | -3.50 | 2.428 | –", "-1.56 | -2.51 | 1.382 | –", "-1.02 | -1.64 | 0.601 | –", "-0.50 | -0.80 | 0.143 | (0.867)", "0.00 | 0.00 | 0.000 | 0.483", "0.25 | 0.40 | 0.035 | 0.279", "0.50 | 0.80 | 0.140 | 0.126", "0.75 | 1.21 | 0.314 | 0.032", "1.00 | 1.61 | 0.552 | 0.000", "1.52 | 2.45 | (1.219) | 0.144", "2.07 | 3.33 | – | 0.602", "2.63 | 4.22 | – | 1.400", "3.22 | 5.17 | – | 2.599"]}, "host_crystal": {"primitive_cell_Å": ["5.1136 0.0000 -0.0068", "0.0000 5.1816 0.0000", "-0.8647 0.0000 5.2237"], "supercell_matrix": [[-1, 2, -1], [1, 2, 1], [2, -1, -1]], "nearest_image_Å": 12.4, "means_over_directions_in_r²SCAN": {"optical_permittivity": 4.55, "static_permittivity": 17.6, "mean_longitudinal_optical_phonon_meV": 83}, "masses_of_one_band_and_valley_in_HSE06": {"electron": {"density_of_states": 1.6, "harmonic_mean": 1.3}, "hole": {"density_of_states": 3.1, "harmonic_mean": 2.7}}}, "notes_on_the_results": {"notes_with_values_in_HSE06_unless_they_name_another_method": ["In the search for starts this pair at -3 lay above its separated parts at every Fermi level, so there it isn't bound, and would last only while they can't move.", "In r²SCAN the level lies outside the gap, so one of the two charges would give up its carrier to a band."]}, "run_times": ["HSE06 relaxation and search for lower electronic states in our DFT code, 3 runs (144 atoms): 43 to 62 s each on one H100.", "HSE06 in our DFT code: both charges' relaxations, the points of both curves, and the searches for lower electronic states (144 atoms): 345 s on one H100.", "HSE06 relaxation of the perfect supercell, and band edges in the primitive cell, in our DFT code (144 atoms): 19 s on one H200.", "HSE06 electron–phonon couplings with the band edges in our DFT code (144 atoms): 238 s on one H100.", "DD-r²SCAN in our DFT code: both charges' relaxations, the points of both curves, and the searches for lower electronic states (144 atoms): 404 s on one H100.", "DD-r²SCAN relaxation of the perfect supercell, and band edges in the primitive cell, in our DFT code (144 atoms): 17 s on one H200.", "HISS in our DFT code: both charges' relaxations, the points of both curves, and the searches for lower electronic states (144 atoms): 403 s on one H100.", "HISS relaxation of the perfect supercell, and band edges in the primitive cell, in our DFT code (144 atoms): 49 s on one H200.", "r²SCAN in our DFT code: both charges' relaxations, the points of both curves, and the searches for lower electronic states (144 atoms): 1,602 s on 32 vCPUs (AMD EPYC 9755).", "r²SCAN relaxation of the perfect supercell, and band edges in the primitive cell, in our DFT code (144 atoms): 20 s on 32 vCPUs (AMD EPYC)."]}